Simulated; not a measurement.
{"formula": "Hf4CuGe", "space_group": "I422", "property": "magnetic ordering temperature, exchange couplings and magnons", "method": {"name": "r²SCAN linear response, with a classical Monte Carlo", "program": "The DFT code and UppASD 6.0.2"}, "notes": ["The spins are turned slightly, with all the electrons free to relax, and the energy is mapped on E = −Σ J e·e over pairs of unit vectors, so a positive J favours parallel spins.", "The model leaves out anisotropy, which can hold a collinear order against a small gain.", "The Curie–Weiss temperature is much rougher than an ordering temperature, and can have the wrong sign where couplings compete.", "A coupling's neighbours are the number of such pairs that an atom of its first site has, on average.", "The values leave out spin–orbit coupling."], "caution": "Some of these results are doubtful; see the notes after them.", "values": {"curie_temperature_K": null, "mean_field_temperature_K": null, "curie_weiss_temperature_K": 18, "model_keeps_the_order": false, "magnon_bandwidth_meV": null, "mean_spins_with_what_they_induce_μB": {"Hf": 0.14, "Cu": 0.06}, "chief_couplings": [{"pair": "Hf–Cu", "distance_Å": 2.8, "neighbours": 2, "J_meV": 0.37}, {"pair": "Hf–Hf", "distance_Å": 2.9, "neighbours": 1, "J_meV": 0.48}, {"pair": "Hf–Hf", "distance_Å": 3.16, "neighbours": 2, "J_meV": 0.52}, {"pair": "Hf–Hf", "distance_Å": 3.35, "neighbours": 2, "J_meV": -0.14}, {"pair": "Hf–Hf", "distance_Å": 3.35, "neighbours": 2, "J_meV": -0.09}, {"pair": "Hf–Hf", "distance_Å": 3.49, "neighbours": 4, "J_meV": -0.13}, {"pair": "Hf–Hf", "distance_Å": 4.94, "neighbours": 2, "J_meV": 0.35}, {"pair": "Hf–Hf", "distance_Å": 5.33, "neighbours": 2, "J_meV": 0.34}, {"pair": "Hf–Hf", "distance_Å": 5.33, "neighbours": 2, "J_meV": 0.23}, {"pair": "Hf–Hf", "distance_Å": 5.33, "neighbours": 4, "J_meV": 0.04}]}, "structure": {"cell": {"a": 6.545, "c": 5.294}, "sites": [["Hf", "8j", 0.1567, 0.6567, 0.25], ["Cu", "2a", 0, 0, 0], ["Ge", "2b", 0, 0, 0.5]], "relaxed_in": "r²SCAN", "starting_structure": "a calculated one from the Alexandria database"}, "ground_state": {"method": "r²SCAN", "program": "dft", "energy_above_hull_meV_per_atom": 46, "magnetic_order": "ferromagnetic", "kind_of_order_is_decided_in_this_method": false}, "notes_on_the_results": {"notes": ["No d or f shell in it has a moment of over 0.25 μB, so the model takes the atoms with the largest moments for its spins. Such moments needn't act as rigid spins, so its temperatures may be far off.", "In this calculation it is a metal.", "All of one atom's couplings add up to: Hf +4.93, Cu +3.72 meV. The model fades them out between 12 and 24 Å, and each sum is of the faded ones, though the chief couplings are given whole. Couplings that aren't listed change these sums markedly.", "Cooled in UppASD, the model ends in a spiral or canted state, 0.10 meV per spin below this order. That gain is 4.0% of the cooled state's energy. In that state the Hf–Hf pairs at 2.90 Å that are parallel in this order have a mean cosine of −0.88, and the Hf–Hf pairs at 5.33 Å that are parallel in this order have a mean cosine of +0.02.", "In a classical Monte Carlo (UppASD) the cooled state orders at 14 K, against 19 K in mean field. Since that state isn't the collinear order that was calculated, neither of its temperatures is given as a value. Couplings from small turns may not hold so far from the calculated order, so they suggest only that turning some spins would lower it. Moments this small change their size as they turn, which the model leaves out, so the temperatures may be wrong by a factor of two or more.", "The response is on a k-mesh of 1,000 points, with a smearing of 0.1 eV.", "A metal's distant couplings converge slowly. In our test on 142 metals of up to 16 atoms, by the force theorem, a k-mesh 1.5 times as fine, with the couplings faded out by 36 Å, changed the mean-field temperature by a median 1%. It changed those stiffnesses and magnon speeds that we would give as values by a median 3%, and one in ten by over 14%, and it reversed the order's stability against small turns in 9 of the metals.", "The remaining notes are on the crystal's structure and ground state.", "The magnetic order is undecided, since the lowest states are too close to rank with confidence. DFT often gives a metal weak moments that the real one lacks, so this one's may not be real."]}, "run_times": {"this_property": ["r²SCAN single point (6 atoms, 5×5×5 k-mesh, spin-polarised, light settings): 9 s on 4 vCPUs (AMD EPYC).", "r²SCAN single point with exchange couplings (6 atoms, 10×10×10 k-mesh, spin-polarised): 14 min on 16 vCPUs (Intel Xeon).", "UppASD, classical Heisenberg Monte Carlo temperature scan with the model's ground state (5 spins and 6,380 couplings per cell, supercells of some thousands of spins): 8.4 min on 4 vCPUs (AMD EPYC).", "Together these used 4.3 vCPU-hours."]}}